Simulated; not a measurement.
{"material": "Pm-3m LuMg(111) on P6₃/mmc V₂AlC(0001)", "family": "joints between two conductors", "design": {"substrate": "V2AlC", "film": "LuMg", "fit": 1}, "method": "One abrupt interface between two stoichiometric slabs in vacuum, at 0 K, with the film strained to the substrate. Indices are on the axes of each space group's standard setting. Each crystal was relaxed beforehand in r²SCAN+rVV10 in VASP. The learned potential PET-MAD ranked its faces and endings, and with D3 chose the arrangement, and but for magnetic metals and some other magnets set the film's thinning and inner displacements and each slab's far face, which DFT holds as they are. r²SCAN+rVV10 in our DFT code (PAW, 480 eV, dipole correction) relaxed up to 6 Å on each side of the interface, and the same atoms of each slab alone, for up to three pairs of endings. The values are those of the pair with the highest work of separation less the cost of its two cuts, which is the potential's less what the bare slabs gain in DFT.", "check_against_measurements": {"summary": "The works were compared with published values for 30 pairs. The 6 pairs of solid elements, whose values rest on estimated surface energies, were 0.27 J/m² off (root mean square), but the 24 of a metal on a carbide, nitride or boride, mostly measured as liquid drops and then raised by 28% (the median by which the solid metals' calculated surface energies exceed their liquids' measured surface tensions), were 1.3 J/m² too high on average, and their differences hardly beat predicting none (1.15 against 1.26 J/m²). The work functions of 41 faces, nearly all of elements, were 0.31 eV off, and 0.11 eV too low on average. Works between other compounds, and the distance, are unchecked. About a fifth of the library was added after this comparison: most of its magnets, ordered alloys and semimetals, every crystal of over 24 atoms, and those with Pr, Nd or a noble gas.", "properties": {"work of separation": {"bar": "missed, with an error in a change of 1.18 J/m², against a bar of 0.45 and 1.44 for predicting no change", "least_change_taken_as_resolved": "1.45 J/m²"}, "contact potential": {"bar": "missed, with an error in a change of 0.41 eV, against a bar of 0.30 and 0.82 for predicting no change", "least_change_taken_as_resolved": "0.45 eV"}}}, "known_limit": "Where our DFT code holds a lanthanide's 4f shell in the core, it uses pslibrary's PAW files with an added f projector. That projector was set by agreement with VASP, so a repeat in VASP isn't wholly independent.", "warnings": ["The 4f electrons of Lu are held in the core, as for a trivalent atom, by pslibrary's PAW files with an added f projector that was set by agreement with VASP.", "Nothing tests how far the two crystals would react in time, or whether this interface could be grown. Other faces, endings or oxygen contents can give very different values."], "substrate": {"formula": "V2AlC", "space_group": "P6_3/mmc", "lattice_lengths_A": [2.88, 2.88, 13.097], "face": "(0001)", "cells_in_the_ending": 1, "outer_planes_before_relaxing": "V, C at 1.1 Å, V at 2.3 Å", "on_the_relaxed_bare_face": "each element's outermost atom lies at a depth of 0.0 Å for V, 1.0 Å for C and 4.4 Å for Al", "bare_work_function_eV": 4.9}, "film": {"formula": "LuMg", "space_group": "Pm-3m", "lattice_lengths_A": [3.71, 3.71, 3.71], "face": "(111)", "cells_in_the_ending": 1, "outer_planes_before_relaxing": "Lu, Mg at 1.1 Å, Lu at 2.1 Å", "on_the_relaxed_bare_face": "each element's outermost atom lies at a depth of 0.0 Å for Lu and 0.9 Å for Mg", "note": "The lattice lengths are the unstrained crystal's, and the bare levels the strained film's.", "bare_work_function_eV": 2.94}, "fit": "4 cells of LuMg(111) on 13 of V₂AlC(0001), with [1-10] along [7-5-20], in 93.4 Å² and 152 atoms; the film is strained by −1.0% and −1.0% in the plane and +0.5% along its normal", "values": {"work_of_separation_J_per_m2": 2.89, "shortest_distance_across_A": 2.51, "contact_potential_eV": -1.97}, "standard_errors": {}, "definitions": {"work_of_separation_J_per_m2": "The energy to part the interface into two relaxed slabs, with the film still strained.", "shortest_distance_across_A": "The shortest distance between an atom of the substrate and one of the film.", "contact_potential_eV": "The film's work function less the substrate's, on the bare faces that join."}, "search": ["the learned potential PET-MAD, with D3's dispersion, relaxed 64 placings of 4 pairs of endings, and has a work of separation of 3.40 J/m² for this one", "V₂AlC ends, before relaxing and in one cell of its face, in V, C at 1.1 Å, V at 2.3 Å", "LuMg ends, before relaxing and in one cell of its face, in Lu, Mg at 1.1 Å, Lu at 2.1 Å"], "other_endings": ["in the same DFT with LuMg ending in Mg, Lu at 1.1 Å, Mg at 2.1 Å, which ranks 0.13 J/m² behind: contact potential −1.23 eV and work of separation 2.76 J/m², with a bare work function of 3.67 eV for LuMg and Mg–V nearest across (its joined cell's furthest atom, of Mg, moved 0.60 Å)", "in the same DFT with V₂AlC ending in Al, V at 2.1 Å and LuMg ending in Mg, Lu at 1.1 Å, Mg at 2.1 Å, which ranks 0.75 J/m² behind: contact potential −0.58 eV and work of separation 2.18 J/m², with a bare work function of 4.25 eV for V₂AlC, a bare work function of 3.67 eV for LuMg and Mg–Al nearest across (its joined cell's furthest atom, of Mg, moved 0.69 Å)"], "bonding": "shortest distance across 2.51 Å (Lu–V, the film's atom first); contacts within 1.17 times their covalent radii and 0.7 Å of both atoms' shortest: Lu–V 11.8 per nm² at 2.51–3.68 Å, Mg–V 9.6 per nm² at 2.77–3.36 Å", "structure": {"cell_A": [[-2.88, 9.976, 0.0], [-7.199, -7.482, 0.0], [0.0, 0.0, 38.4]], "symbols": "Al V C V Al V C V Al V C V Al V C V Al V C V Al V C V Al V C V Al V C V Al V C V Al V C V Al V C V Al V C V Al V C V Al V C V Al V C V Al V C V Al V C V Al V C V Al V C V Al V C V Al V C V Al V C V Al V C V Al V C V Al V C V Al V C V Mg Lu Mg Lu Mg Lu Mg Lu Mg Lu Mg Lu Mg Lu Mg Lu Mg Lu Mg Lu Mg Lu Mg Lu Mg Lu Mg Lu Mg Lu Mg Lu Mg Lu Mg Lu Mg Lu Mg Lu Mg Lu Mg Lu Mg Lu Mg Lu", "substrate_atoms": 104, "positions_from_the_learned_potential_A": [[-5.76, -3.32, 7.06], [-4.32, -4.15, 9.27], [-5.76, -4.98, 10.39], [-5.76, -3.32, 11.52], [-4.32, -4.16, 13.67], [-5.79, -3.34, 15.83], [-5.81, -5.0, 16.97], [-4.33, -4.2, 17.92], [-7.2, -0.83, 7.06], [-5.76, -1.66, 9.27], [-7.2, -2.49, 10.39], [-7.2, -0.83, 11.52], [-5.76, -1.66, 13.67], [-7.18, -0.83, 15.83], [-7.17, -2.52, 16.99], [-5.71, -1.67, 18.07], [-8.64, 1.67, 7.06], [-7.2, 0.83, 9.27], [-8.64, 0.0, 10.39], [-8.64, 1.67, 11.52], [-7.2, 0.83, 13.67], [-8.63, 1.67, 15.82], [-8.63, 0.03, 16.93], [-7.23, 0.83, 18.13], [-4.32, -0.83, 7.06], [-2.88, -1.66, 9.27], [-4.32, -2.49, 10.39], [-4.32, -0.83, 11.52], [-2.88, -1.66, 13.67], [-4.32, -0.84, 15.82], [-4.3, -2.49, 16.93], [-2.85, -1.66, 18.13], [-5.76, 1.67, 7.06], [-4.32, 0.83, 9.27], [-5.76, 0.0, 10.39], [-5.76, 1.67, 11.52], [-4.32, 0.83, 13.67], [-5.77, 1.66, 15.85], [-5.76, 0.0, 16.98], [-4.28, 0.8, 18.05], [-7.2, 4.16, 7.06], [-5.76, 3.33, 9.27], [-7.2, 2.5, 10.39], [-7.2, 4.16, 11.52], [-5.76, 3.33, 13.67], [-7.21, 4.14, 15.82], [-7.19, 2.48, 16.98], [-5.76, 3.36, 18.09], [-2.88, 1.67, 7.06], [-1.44, 0.83, 9.27], [-2.88, 0.0, 10.39], [-2.88, 1.67, 11.52], [-1.44, 0.83, 13.67], [-2.87, 1.67, 15.83], [-2.88, -0.02, 16.93], [-1.48, 0.84, 18.01], [-4.32, 4.16, 7.06], [-2.88, 3.33, 9.27], [-4.32, 2.5, 10.39], [-4.32, 4.16, 11.52], [-2.88, 3.33, 13.67], [-4.32, 4.15, 15.82], [-4.33, 2.48, 16.97], [-2.93, 3.35, 18.07], [-5.76, 6.65, 7.06], [-4.32, 5.82, 9.27], [-5.76, 4.99, 10.39], [-5.76, 6.65, 11.52], [-4.32, 5.82, 13.67], [-5.74, 6.66, 15.83], [-5.74, 4.98, 16.93], [-4.32, 5.79, 18.12], [-7.2, -5.81, 7.06], [-8.64, 3.33, 9.27], [-7.2, -7.48, 10.39], [-7.2, -5.82, 11.52], [-8.64, 3.33, 13.67], [-7.22, -5.8, 15.84], [-0.01, -0.01, 16.94], [-8.64, 3.31, 18.03], [-1.44, 4.16, 7.06], [-7.2, -4.15, 9.27], [-1.44, 2.5, 10.39], [-1.44, 4.16, 11.52], [-7.2, -4.16, 13.67], [-1.42, 4.13, 15.85], [-1.44, 2.52, 17.01], [-7.2, -4.15, 18.24], [-2.88, 6.65, 7.06], [-8.64, -1.66, 9.27], [-2.88, 4.99, 10.39], [-2.88, 6.65, 11.52], [-8.64, -1.66, 13.67], [-2.89, 6.66, 15.83], [-2.88, 4.99, 16.93], [-8.61, -1.63, 17.96], [-1.44, -0.83, 7.06], [-2.88, 8.31, 9.27], [-4.32, 7.49, 10.39], [-1.44, -0.83, 11.52], [-2.88, 8.31, 13.67], [-1.44, -0.85, 15.83], [-4.32, 7.47, 16.99], [-2.86, 8.28, 18.08], [-3.31, -0.59, 31.34], [-4.03, 7.31, 30.22], [-4.03, -3.5, 29.53], [-3.32, -0.58, 28.33], [-4.03, 7.31, 27.14], [-4.03, -3.49, 26.19], [-3.31, -0.58, 25.11], [-4.04, 7.32, 23.89], [-4.01, -3.51, 23.18], [-3.35, -0.61, 21.69], [-4.02, 7.3, 20.62], [-4.02, -3.38, 20.29], [-4.75, 4.4, 31.34], [-2.59, 2.32, 30.22], [-5.47, 1.49, 29.53], [-4.75, 4.4, 28.33], [-2.59, 2.32, 27.14], [-5.47, 1.49, 26.19], [-4.75, 4.4, 25.11], [-2.6, 2.35, 23.87], [-5.46, 1.47, 23.23], [-4.71, 4.38, 21.8], [-2.57, 2.17, 20.57], [-5.54, 1.55, 20.38], [-6.91, -4.33, 31.34], [-7.63, 3.57, 30.22], [-0.43, 0.24, 29.53], [-6.91, -4.32, 28.33], [-7.63, 3.57, 27.14], [-0.43, 0.25, 26.19], [-6.91, -4.32, 25.11], [-7.64, 3.55, 23.86], [-0.49, 0.25, 23.2], [-6.9, -4.33, 21.85], [-7.54, 3.7, 20.56], [-0.32, 0.21, 20.33], [-8.35, 0.66, 31.34], [-6.19, -1.42, 30.22], [-1.87, 5.23, 29.53], [-8.35, 0.66, 28.33], [-6.19, -1.42, 27.14], [-1.87, 5.24, 26.19], [-8.35, 0.66, 25.11], [-6.18, -1.42, 23.89], [-1.85, 5.28, 23.2], [-8.39, 0.71, 21.78], [-6.37, -1.38, 20.67], [-1.97, 5.08, 20.32]], "relaxed_positions_A": [[-5.76, -3.32, 7.06], [-4.32, -4.15, 9.27], [-5.76, -4.98, 10.39], [-5.76, -3.32, 11.52], [-4.32, -4.16, 13.67], [-5.77, -3.33, 15.82], [-5.8, -5.0, 16.96], [-4.33, -4.22, 17.94], [-7.2, -0.83, 7.06], [-5.76, -1.66, 9.27], [-7.2, -2.49, 10.39], [-7.2, -0.83, 11.52], [-5.76, -1.66, 13.67], [-7.19, -0.83, 15.83], [-7.18, -2.51, 16.98], [-5.73, -1.67, 18.05], [-8.64, 1.67, 7.06], [-7.2, 0.83, 9.27], [-8.64, 0.0, 10.39], [-8.64, 1.67, 11.52], [-7.2, 0.83, 13.67], [-8.63, 1.67, 15.82], [-8.63, 0.03, 16.94], [-7.2, 0.82, 18.11], [-4.32, -0.83, 7.06], [-2.88, -1.66, 9.27], [-4.32, -2.49, 10.39], [-4.32, -0.83, 11.52], [-2.88, -1.66, 13.67], [-4.32, -0.83, 15.82], [-4.31, -2.5, 16.95], [-2.88, -1.66, 18.11], [-5.76, 1.67, 7.06], [-4.32, 0.83, 9.27], [-5.76, 0.0, 10.39], [-5.76, 1.67, 11.52], [-4.32, 0.83, 13.67], [-5.77, 1.66, 15.84], [-5.76, 0.0, 16.98], [-4.28, 0.82, 18.03], [-7.2, 4.16, 7.06], [-5.76, 3.33, 9.27], [-7.2, 2.5, 10.39], [-7.2, 4.16, 11.52], [-5.76, 3.33, 13.67], [-7.21, 4.15, 15.82], [-7.18, 2.49, 16.98], [-5.75, 3.35, 18.09], [-2.88, 1.67, 7.06], [-1.44, 0.83, 9.27], [-2.88, 0.0, 10.39], [-2.88, 1.67, 11.52], [-1.44, 0.83, 13.67], [-2.87, 1.68, 15.82], [-2.88, -0.02, 16.94], [-1.48, 0.84, 18.0], [-4.32, 4.16, 7.06], [-2.88, 3.33, 9.27], [-4.32, 2.5, 10.39], [-4.32, 4.16, 11.52], [-2.88, 3.33, 13.67], [-4.32, 4.16, 15.81], [-4.33, 2.49, 16.95], [-2.92, 3.35, 18.05], [-5.76, 6.65, 7.06], [-4.32, 5.82, 9.27], [-5.76, 4.99, 10.39], [-5.76, 6.65, 11.52], [-4.32, 5.82, 13.67], [-5.74, 6.67, 15.83], [-5.74, 4.98, 16.93], [-4.34, 5.78, 18.1], [-7.2, -5.81, 7.06], [-8.64, 3.33, 9.27], [-7.2, -7.48, 10.39], [-7.2, -5.82, 11.52], [-8.64, 3.33, 13.67], [-7.21, -5.81, 15.83], [-0.01, -0.0, 16.94], [-8.64, 3.31, 18.03], [-1.44, 4.16, 7.06], [-7.2, -4.15, 9.27], [-1.44, 2.5, 10.39], [-1.44, 4.16, 11.52], [-7.2, -4.16, 13.67], [-1.43, 4.15, 15.83], [-1.45, 2.52, 16.99], [-7.21, -4.16, 18.18], [-2.88, 6.65, 7.06], [-8.64, -1.66, 9.27], [-2.88, 4.99, 10.39], [-2.88, 6.65, 11.52], [-8.64, -1.66, 13.67], [-2.89, 6.66, 15.83], [-2.88, 5.0, 16.94], [-8.61, -1.62, 17.96], [-1.44, -0.83, 7.06], [-2.88, 8.31, 9.27], [-4.32, 7.49, 10.39], [-1.44, -0.83, 11.52], [-2.88, 8.31, 13.67], [-1.44, -0.85, 15.83], [-4.32, 7.47, 17.01], [-2.86, 8.3, 18.06], [-3.32, -0.6, 31.41], [-4.04, 7.29, 30.28], [-4.04, -3.51, 29.6], [-3.33, -0.6, 28.4], [-4.04, 7.3, 27.21], [-4.04, -3.51, 26.26], [-3.32, -0.6, 25.18], [-4.04, 7.31, 23.94], [-4.03, -3.52, 23.22], [-3.35, -0.61, 21.82], [-4.02, 7.32, 20.6], [-4.02, -3.37, 20.29], [-4.76, 4.39, 31.41], [-2.6, 2.31, 30.28], [-5.48, 1.47, 29.6], [-4.77, 4.39, 28.4], [-2.6, 2.31, 27.21], [-5.48, 1.48, 26.26], [-4.76, 4.39, 25.18], [-2.6, 2.34, 23.9], [-5.49, 1.47, 23.25], [-4.71, 4.38, 21.84], [-2.57, 2.17, 20.58], [-5.49, 1.54, 20.35], [-6.92, -4.34, 31.41], [-7.64, 3.55, 30.28], [-0.44, 0.23, 29.6], [-6.92, -4.34, 28.4], [-7.64, 3.56, 27.21], [-0.44, 0.23, 26.26], [-6.92, -4.34, 25.18], [-7.65, 3.56, 23.9], [-0.48, 0.24, 23.24], [-6.91, -4.34, 21.85], [-7.52, 3.69, 20.59], [-0.33, 0.23, 20.32], [-8.36, 0.65, 31.41], [-6.2, -1.43, 30.28], [-1.88, 5.22, 29.6], [-8.36, 0.65, 28.4], [-6.2, -1.43, 27.21], [-1.88, 5.22, 26.26], [-8.36, 0.65, 25.18], [-6.19, -1.43, 23.95], [-1.84, 5.27, 23.22], [-8.37, 0.72, 21.81], [-6.35, -1.37, 20.73], [-1.97, 5.09, 20.31]], "largest_force_eV_per_A": 0.03}, "run_times": ["structure search with the learned potential PET-MAD and D3 (152 atoms): 150 s on 16 vCPUs (Intel Xeon).", "r²SCAN+rVV10 relaxation of a slab in our DFT code, 5 runs (48 to 152 atoms): 138 to 1,940 s each on 16 vCPUs (AMD EPYC, Intel Xeon).", "r²SCAN+rVV10 single point of a slab in our DFT code, 5 runs (48 to 152 atoms): 184 to 4,262 s each on 16 vCPUs (Intel Xeon).", "r²SCAN+rVV10 relaxation of a slab in our DFT code, 2 runs (104 atoms): 44 to 108 s each on 16 vCPUs (AMD EPYC, Intel Xeon).", "r²SCAN+rVV10 single point of a slab in our DFT code, 2 runs (104 atoms): 57 to 186 s each on 16 vCPUs (AMD EPYC, Intel Xeon)."]}